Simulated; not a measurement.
{"formula": "GdMn4Al8", "space_group": "I4/mmm", "property": "Bader charges", "method": {"name": "r²SCAN, with Bader's analysis of the density", "program": "our DFT code", "known_error": "In our tests on over 100 crystals, our DFT code's and VASP's mean charges of an element differed by 0.01 e in the median, and by about 0.3 e at most, in perchlorates, where our DFT code's match a calculation with all the electrons."}, "notes": ["Sites are numbered by element in the order of the structure's list, and are given only where an element's atoms differ by 0.05 e or more.", "A Bader charge is not an oxidation state: in a salt it's usually smaller, and in an alloy it also counts how the atoms share the space.", "Our own script averages the atoms' charges, and gives any maximum of the density on a bond between two like atoms of a non-metal or metalloid to those atoms.", "Electrons between the atoms, as in an electride, count as an atom's unless the density has a maximum there.", "The remaining notes are on the crystal's structure and ground state.", "r²SCAN can give a metal moments that are too large, or that the real one lacks, and can choose the wrong order."], "caution": "The crystal's structure or ground state is in some doubt; see the notes after the results.", "values": {"mean_charges_e": {"Gd": 1.37, "Mn": -0.92, "Al": 0.29}, "charges_of_unlike_sites_e": {"Al1": 0.25, "Al2": 0.32}, "mean_basin_volumes_Å3": {"Gd": 17.8, "Mn": 17.5, "Al": 14.5}}, "structure": {"cell": {"a": 8.843, "c": 5.224}, "sites": [["Gd", "2a", 0, 0, 0], ["Mn", "8f", 0.25, 0.25, 0.25], ["Al", "8i", 0.3428, 0, 0], ["Al", "8j", 0.2745, 0.5, 0]], "relaxed_in": "r²SCAN", "starting_structure": "a calculated one from the Open Quantum Materials Database"}, "ground_state": {"method": "r²SCAN", "program": "our DFT code", "energy_above_hull_meV_per_atom": 0, "magnetic_order": "ferrimagnetic", "kind_of_order_is_decided_in_this_method": false}, "notes_on_the_results": {"notes": ["The remaining notes are on the crystal's structure and ground state.", "The magnetic order is undecided, since the lowest states are too close to rank with confidence."]}, "run_times": {"this_property": ["Our DFT code, r²SCAN single point with Bader charges (13 atoms, 500 k-points, spin-polarised): 34 s on 16 vCPUs (AMD EPYC)."]}}